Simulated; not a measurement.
{"formula": "SrCaCrF7", "space_group": "Pnma", "property": "Bader charges", "method": {"name": "r²SCAN+U (U = 1 eV on Cr), with Bader's analysis of the density", "program": "our DFT code", "known_error": "In our tests on over 100 crystals, our DFT code's and VASP's mean charges of an element differed by 0.01 e in the median, and by about 0.3 e at most, in perchlorates, where our DFT code's match a calculation with all the electrons."}, "notes": ["Sites are numbered by element in the order of the structure's list, and are given only where an element's atoms differ by 0.05 e or more.", "A Bader charge is not an oxidation state: in a salt it's usually smaller, and in an alloy it also counts how the atoms share the space.", "Our own script averages the atoms' charges, and gives any maximum of the density on a bond between two like atoms of a non-metal or metalloid to those atoms.", "The remaining notes are on the crystal's structure and ground state.", "In our tests on five chlorides and bromides, the gap in r²SCAN with a U was up to 1.5 eV too narrow. We have tested no fluoride, whose gap may be several eV too narrow.", "r²SCAN+U can choose the wrong magnetic order, or give one to a crystal that really has none."], "caution": "The crystal's structure or ground state is in some doubt; see the notes after the results.", "structure": {"cell": {"a": 7.936, "b": 7.298, "c": 9.847}, "sites": [["Sr", "4c", 0.1967, 0.25, 0.1087], ["Ca", "4c", 0.3791, 0.25, 0.7562], ["Cr", "4c", 0.1833, 0.25, 0.4445], ["F", "4c", 0.1237, 0.25, 0.8606], ["F", "4c", 0.3927, 0.25, 0.3554], ["F", "4c", 0.4625, 0.25, 0.9769], ["F", "8d", 0.1152, 0.065, 0.3172], ["F", "8d", 0.2396, 0.5769, 0.0775]], "relaxed_in": "r²SCAN+U (U = 1 eV on Cr)", "starting_structure": "a calculated one from the Materials Project"}, "values": {"mean_charges_e": {"Sr": 1.75, "Ca": 1.7, "Cr": 2.06, "F": -0.79}, "charges_of_unlike_sites_e": {"F1": -0.84, "F2": -0.77, "F3": -0.78, "F4": -0.78, "F5": -0.78}, "mean_basin_volumes_Å3": {"Sr": 16.8, "Ca": 11.7, "Cr": 7.4, "F": 15.2}}, "ground_state": {"method": "r²SCAN+U", "program": "our DFT code", "energy_above_hull_meV_per_atom": 1, "magnetic_order": "ferromagnetic", "kind_of_order_is_decided_in_this_method": false}, "notes_on_the_results": {"notes": ["The remaining notes are on the crystal's structure and ground state.", "The magnetic order is undecided, since the lowest states are too close to rank with confidence."]}, "run_times": {"this_property": ["Our DFT code, r²SCAN+U single point with Bader charges (40 atoms, 72 k-points, spin-polarised): 64 s on 16 vCPUs (AMD EPYC)."]}}